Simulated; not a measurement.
{"formula": "KV5Se8", "space_group": "Cm", "property": "refractive index and optical absorption", "method": {"name": "r²SCAN by independent particles, moved to HSE06's gap, without excitons, local fields, phonons or spin–orbit coupling", "program": "dft", "known_error": "We have no test on magnets, and in our tests on 54 other crystals with direct gaps over 1.2 eV, it missed the refractive index measured below the gap by 3% on average."}, "notes": ["HSE06 can open a false gap in a magnetic chalcogenide, pnictide or intermetallic compound of V, Cr, Fe, Co or Ni that is really a metal, or make a real gap far too wide: in one of our tests three times the measured one.", "The onsets share the error of HSE06's gap. In our tests on 44 magnetic insulators of 3d metals, HSE06 missed the measured gap, mostly an edge of absorption, by 0.7 eV on average, and was usually too wide.", "Coordinates of k are in the reciprocal axes of the conventional cell.", "The remaining notes are on the crystal's structure and ground state.", "r²SCAN can choose the wrong magnetic order, or give one to a crystal that really has none."], "caution": "Some of these results are doubtful; see the notes after them.", "structure": {"cell": {"a": 18.821, "b": 3.675, "c": 8.963, "beta": 105.25}, "sites": [["K", "2a", 0, 0, 0], ["V", "2a", 0.1523, 0, 0.4875], ["V", "2a", 0.2192, 0, 0.8636], ["V", "2a", 0.5132, 0, 0.5004], ["V", "2a", 0.7951, 0, 0.1615], ["V", "2a", 0.8468, 0, 0.5268], ["Se", "2a", 0.0799, 0, 0.6773], ["Se", "2a", 0.2631, 0, 0.3493], ["Se", "2a", 0.3443, 0, 0.0199], ["Se", "2a", 0.4224, 0, 0.6832], ["Se", "2a", 0.5884, 0, 0.3127], ["Se", "2a", 0.6689, 0, 0.999], ["Se", "2a", 0.7409, 0, 0.6658], ["Se", "2a", 0.9305, 0, 0.3495]], "relaxed_in": "r²SCAN", "starting_structure": "a calculated one from the Materials Project"}, "values": {"refractive_index_at_long_wavelengths": 3.6, "electronic_permittivity": 12.9, "refractive_index_at_589_nm": 3.06, "refractive_index_at_589_nm_by_polarisation": {"nearly perpendicular to the ab plane": 2.86, "along b": 3.12, "at 5° from a": 3.2}, "birefringence_at_long_wavelengths": 0.168, "birefringence_at_589_nm": 0.34, "abbe_number": null, "onset_of_direct_absorption_at_1_per_μm_eV": 0.92, "onset_above_band_gap_eV": 0.06, "onset_of_direct_absorption_at_10_per_μm_eV": 1.16, "direct_absorption_at_589_nm_per_μm": 29, "efficiency_of_an_ideal_solar_cell_0.5_μm_thick_by_direct_absorption_percent": 27.3}, "ground_state": {"method": "r²SCAN", "program": "dft", "energy_above_hull_meV_per_atom": 0, "magnetic_order": "ferromagnetic", "kind_of_order_is_decided_in_this_method": false}, "notes_on_the_results": {"notes": ["Every transition is moved up by 0.70 eV, which makes the least direct gap 0.92 eV, as in HSE06. The band gap in HSE06 is 0.86 eV, and without phonons nothing is absorbed between the two.", "The transition across r²SCAN's least direct gap, at the zone-boundary point k = (1, 0, 0), is weak: its Kane energy 2|p|²/m is 0.07 eV, as a mean over polarisations. The first transition at that point whose mean Kane energy is 1 eV or more lies 2.10 eV higher.", "The polarisations' onsets lie close together: their spread, from where one reaches 1 per μm to where all do, is 0.04 eV.", "Up to 8 eV, the mean ε₂, smoothed, has peaks of 11 at 1.5 eV and 9.4 at 4.1 eV.", "Light of 589 nm lies above the direct gap, so the index there is the real part of a complex one, which we haven't tested and which can change fast with the wavelength. The mean index doesn't rise from 656 nm to 486, where it is 3.23 and 2.84, so it has no Abbe number.", "Sunlight (AM1.5G) offers 52.1 mA/cm² above the band gap of 0.86 eV, of which a film 500 nm thick on a mirror, with no reflection at its front, absorbs 51.5 by direct transitions. With only the radiative loss of a perfect absorber with that gap, a film's efficiency would be 27.3%. That is as uncertain as the absorption near the edge.", "The shift exceeds the gap that it corrects, so the strength of the absorption near the edge is uncertain. Where that absorption is strong, the index is uncertain too, even at long wavelengths. In a magnet one shift for all transitions is crude, and those within an ion's own shell, which colour many such crystals, are missing.", "The remaining notes are on the crystal's structure and ground state.", "The crystal's relaxation began in space group C2/m with 14 atoms in the primitive cell, and didn't keep that symmetry.", "The magnetic order is undecided, since an order that lay near or below parallel spins in rougher runs has no final run on this structure.", "Calculated moments can open a gap as narrow as this crystal's in one that is really a metal, as r²SCAN's do in TaSe₂, though a real gap may also be wider."]}, "run_times": {"this_property": ["HSE06 single point with band energies (14 atoms, 36 k-points, bands at 6 k-points, spin-polarised): 3.0 min on 16 vCPUs (AMD EPYC).", "PBEsol+U single point, 6 runs (14 atoms, 10 k-points, spin-polarised): 15 to 24 s each on 4 vCPUs (AMD EPYC), summing to 2.0 min.", "PBEsol+U search for the lowest filling of the orbitals (14 atoms, 10 k-points, spin-polarised, light settings): 3.3 min on 4 vCPUs (AMD EPYC).", "HSE06 single point with band energies, 5 runs (14 atoms, 36 k-points, spin-polarised): from 23 min (bands at 7 k-points) to 31 min (bands at 15 k-points) on 16 vCPUs (AMD EPYC), summing to 2.3 h.", "r²SCAN single point with independent-particle optics, 2 runs (14 atoms, 432 k-points, spin-polarised): 4.1 min (1 k-point for the optics, 43 empty bands) and 24 min (82 empty bands) on 16 vCPUs (AMD EPYC).", "Together these used 45 vCPU-hours."]}}